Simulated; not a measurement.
{"formula": "BaFe2Se3", "space_group": "Pnma", "property": "sound speeds, the Debye temperature, and rough estimates of the thermal conductivity", "method": {"name": "Christoffel's equation for sound, starting from the crystal as relaxed in vdW-DF3-opt2", "program": "VASP 6.6.1", "in_general": "The elastic constants, from strained cells in the ground state's own method, give the speeds and the Debye temperature. Cahill's model gives the conductivity of a glass, and Slack's formula a rough one for the crystal, with no scattering calculated and the anharmonicity guessed from Poisson's ratio. In our test on 51 measured crystals, with r²SCAN's elastic constants, Slack's was typically off by a factor of 2.6, either way. The ground state's own program gives the stresses. Our own scripts fit the elastic constants to them, and apply the published formulas.", "caveats": ["The ground state's runs didn't search the filling of the open d or f shell, so a state of lower energy, perhaps with a gap, may have been missed."]}, "values": {"longitudinal_sound_speed_of_a_polycrystal_in_km/s": null, "shear_sound_speed_of_a_polycrystal_in_km/s": null, "Debye_mean_of_the_sound_speeds_in_km/s": null, "highest_sound_speed_in_any_direction_in_km/s": null, "lowest_sound_speed_in_any_direction_in_km/s": null, "acoustic_impedance_of_a_polycrystal_in_MRayl": null, "Debye_temperature_from_the_elastic_constants_in_K": null, "least_lattice_thermal_conductivity_at_300_K_by_Cahill's_model_in_W/(m_K)": null, "lattice_thermal_conductivity_at_300_K_by_Slack's_formula_in_W/(m_K)": null}, "structure": {"cell": {"a": 11.531, "b": 5.353, "c": 8.992}, "sites": [["Ba", "4c", 0.1836, 0.25, 0.0216], ["Fe", "8d", 0.0059, 0.0012, 0.3493], ["Se", "4c", 0.1183, 0.25, 0.5087], ["Se", "4c", 0.356, 0.25, 0.7292], ["Se", "4c", 0.3927, 0.25, 0.3118]], "relaxed_in": "vdW-DF3-opt2", "starting_structure": "a measured one from the Crystallography Open Database"}, "notes_on_the_results": {"notes": ["Sound, from the elastic constants by VASP's vdW-DF3-opt2: not settled, since a strained cell's calculation failed."]}, "run_times": {"this_calculation": ["The learned potential PET-OMat, finite-difference Hessian to precondition DFT's relaxation, 5 runs (48 atoms): 13 to 15 s each on 4 vCPUs (AMD EPYC), summing to 70 s.", "VASP, vdW-DF3-opt2 relaxation in a fixed cell for the elastic constants, unfinished (48 atoms, 144 k-points, spin-polarised): 5.0 h on 32 vCPUs (AMD EPYC).", "Together these used 160 vCPU-hours."]}}